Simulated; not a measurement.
{"formula": "KEuW2O8", "space_group": "C2/c", "property": "magnetic ground state among collinear orders", "method": {"name": "r²SCAN", "program": "dft", "known_error": "On compounds whose moments are Eu's in our tests, it told rightly whether a magnet has a net moment or is an antiferromagnet in 40 of 65, gave a net moment to 25 of the 51 antiferromagnets, and gave moments to all 6 that have no magnetic order. Its competing phases and elements may have used one too. Put on one zero, their energies agreed within 0.13 meV per atom in nine of ten, but about one magnetic run in fifty ended in another state."}, "notes": ["The moments are spins alone, and a site's is that within a sphere whose radius is about 0.4 of its atom's shortest bond.", "The values with spin–orbit coupling rest on a further run, with no atom moved and the spins started along c. All the others leave it out.", "r²SCAN puts Eu's filled 4f levels too high, which narrows the gap of a compound of divalent Eu or closes it, and its volume can be 5% too small. It also binds trivalent Eu too weakly, by about 0.6 eV for each Eu atom beyond its usual error, in our test against measurement.", "Beside the open 4f shell of trivalent Ce, Eu or Yb, the gap in r²SCAN usually opens at the 4f levels, and was 4 to 8 times too narrow in our tests on five oxides."], "caution": "Some of these results are doubtful; see the notes after them.", "structure": {"cell": {"a": 10.771, "b": 10.515, "c": 7.597, "beta": 130.9}, "sites": [["K", "4e", 0, 0.202, 0.25], ["Eu", "4e", 0, 0.7727, 0.25], ["W", "8f", 0.1952, 0.5007, 0.7352], ["O", "8f", 0.0235, 0.3933, 0.9725], ["O", "8f", 0.1289, 0.0805, 0.6877], ["O", "8f", 0.19, 0.4271, 0.4425], ["O", "8f", 0.2266, 0.1559, 0.131]], "relaxed_in": "r²SCAN", "starting_structure": "a calculated one from the Materials Project"}, "values": {"magnetic_order": "antiferromagnetic", "kind_of_order_is_decided_in_this_method": true, "net_moment_μB_per_formula_unit": 0.0, "site_moments_μB": {"Eu": [5.92, -5.92]}, "with_spin_orbit": {"sizes_of_spin_moments_μB": {"Eu": 5.89}}, "without_it_on_the_same_k_points": {"sizes_of_spin_moments_μB": {"Eu": 5.92}}, "list_of_orders": [{"order": "the ground state's order (spins opposed in none of the Eu–Eu pairs at 4.10 Å and half at 6.12 Å)", "energy_meV_per_magnetic_atom": -5.4}, {"order": "spins opposed in half of the Eu–Eu pairs at 4.10 Å and all at 6.12 Å", "energy_meV_per_magnetic_atom": -5.2}, {"order": "spins opposed in half of the Eu–Eu pairs at 4.10 Å and none at 6.12 Å", "energy_meV_per_magnetic_atom": -5.0}, {"order": "spins opposed in all of the Eu–Eu pairs at 4.10 Å and half at 6.12 Å", "energy_meV_per_magnetic_atom": -4.9}, {"order": "parallel spins", "energy_meV_per_magnetic_atom": 0}]}, "ground_state": {"method": "r²SCAN", "program": "dft", "energy_above_hull_meV_per_atom": 0}, "notes_on_the_results": {"notes": ["By their coarse meshes of k-points, the list's energies can be several meV off.", "Its Eu has a moment of about 6 μB, which marks it as trivalent, or nearly so. The real trivalent ion has no moment in its ground state, since its orbital moment, which is left out here, cancels its spin. r²SCAN also puts its one empty majority-spin 4f level at or just above the Fermi level, which closes any real gap or makes it far too narrow.", "Spins are parallel out to 4.11 Å, and opposed in half of the Eu–Eu pairs at 6.11 Å and in half at 6.88 Å. The spins form alternating (1 1 −1) layers, 6.1 Å apart.", "This is the lowest state found from nine collinear starts. The list's distances and energies, per Eu, are from rougher runs with fewer k-points, on the structure relaxed from parallel spins. With the two compared states relaxed and with the full k-points, this state lies 6.3 meV per Eu below parallel spins. The list leaves out further states, from −4.9 up.", "In its magnetic order, a distortion strains the crystal by up to 0.7% and shifts atoms by up to 0.06 Å, which is averaged out in the structure that is given. Before that averaging, Eu has 8 O at 2.31 to 2.85 Å."]}}